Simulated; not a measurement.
{"formula": "Ca5V3O12(O2)", "space_group": "P6_3/m", "property": "vacancy", "of": {"defect": "V vacancy", "charge": 0}, "method": {"name": "r²SCAN supercell, relaxed in a fixed cell", "program": "dft", "known_error": "In 25 pure metals the vacancy's energy was 0.3 eV from the measured one on average and up to 1.1 eV off; no alloy or metallic compound was checked, and of magnetic compounds only two oxides, whose O vacancies were 0.3 and 0.9 eV too high."}, "notes": ["It is in a ferromagnetic supercell of 88 atoms that repeats every 9.9 Å.", "In the compound the chemical potential of V is at most its element's, and wherever it is lower, the vacancy costs less by as much.", "The remaining notes are on the crystal's structure and ground state.", "r²SCAN can give a metal moments that are too large, or that the real one lacks, and can choose the wrong order."], "caution": "Some of these results are doubtful; see the notes after them.", "values": {"formation_energy_with_its_atom_put_in_its_element_eV": 12.85, "the_same_with_no_atom_moved_eV": 16.95, "element_as": "bcc V (space group Im-3m)", "change_of_net_moment_muB": -1.0}, "structure": {"cell": {"a": 9.866, "c": 6.912}, "sites": [["Ca", "4f", "1/3", "2/3", 0.0026], ["Ca", "6h", 0.2527, 0.0149, 0.25], ["V", "6h", 0.4058, 0.3754, 0.25], ["O", "4e", 0, 0, 0.095], ["O", "6h", 0.1651, 0.6635, 0.25], ["O", "6h", 0.5287, 0.1366, 0.25], ["O", "12i", 0.0883, 0.3421, 0.5548]], "relaxed_in": "r²SCAN", "starting_structure": "a guess, made by putting other elements into another crystal's structure, and relaxing or resizing it with learned potentials"}, "ground_state": {"method": "r²SCAN", "program": "dft", "energy_above_hull_meV_per_atom": 0, "magnetic_order": "ferromagnetic", "kind_of_order_is_decided_in_this_method": false}, "notes_on_the_results": {"notes": ["Another defect let the crystal relax to a form that is 4 meV per atom lower, so the crystal may be unstable, though in a metal so small a gain may come from the sampling of k-points.", "Relaxing moves the nearest atoms: 4 O by between 1.42 Å inwards and 0.25 Å outwards. The distances that shorten by 0.4 Å or more, to under 3.6 Å, are 1 Ca–O from 3.40 to 2.35 Å, 1 O–O from 2.82 to 1.32 Å, 1 O–O from 2.70 to 1.37 Å, 1 Ca–O from 3.40 to 2.95 Å, 1 Ca–O from 3.70 to 3.27 Å, 1 Ca–O from 4.24 to 3.34 Å and 9 more, which may include new bonds. One further O atom moves by 1.6 Å.", "The vacancy is set against the supercell relaxed without it, which lies 0.05 eV under the undistorted crystal. A learned potential (PET-OMat) gave DFT its first guess. It also pushed the atoms around this vacancy to look for other minima, and the lowest that it reached in that way led DFT to the form that counts. Such a search can miss a still lower one. Also relaxed: the same site from the undistorted crystal, 2.89 eV higher (its largest move is O's 0.69 Å and its shortest new contact is O–O at 2.33 Å). That comparison is only on the relaxation's coarser k-points.", "The remaining notes are on the crystal's structure and ground state.", "The magnetic order is undecided, since the lowest states are too close to rank with confidence.", "The crystal's O₂ or O₃ groups have unpaired electrons, which r²SCAN spreads into a band. The superoxides of K, Rb and Cs are really insulators (Kováčik et al., 2012, arXiv:1206.1423), and this crystal may well be one too."]}, "run_times": {"this_property": ["The learned potential PET-OMat, relaxations of a supercell with a vacancy (87 atoms, 1 defect position): 3.7 min on 16 vCPUs (Intel Xeon).", "r²SCAN relaxation in a fixed cell, 3 runs (18 k-points, spin-polarised): from 4.3 min (87 atoms, 10 steps) to 9.3 min (88 atoms, 15 steps) on 16 vCPUs (AMD EPYC), summing to 21 min.", "r²SCAN single point, 3 runs (spin-polarised): from 18 s (44 atoms, 36 k-points) to 10 min (87 atoms, 18 k-points) on 16 vCPUs (AMD EPYC), summing to 12 min.", "r²SCAN single point, 2 runs (180 k-points, spin-polarised): 10 min (87 atoms) and 13 min (88 atoms) on 32 vCPUs (AMD EPYC).", "Together these used 22 vCPU-hours.", "Its runs, timed or not, include those on the perfect crystal, but not any shared ones behind its element's energy."]}}